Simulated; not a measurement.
{"molecule": "Ni(NH3)", "what": "The cross section and rate for the ionisation of amminenickel by electrons, with its polarisability, in the gas", "formula": "H3NNi", "ligands": {"NH3": "ammine"}, "about": "Each species is calculated as one molecule in vacuum, in its lowest form found. Molecules are chosen to fill series, and some have never been made.", "series": ["The ions of M(NH3), in the gas", "The ions of NiL (L neutral), in the gas", "The ions of Ni(CO)ₙ(NH3), in the gas"], "method": {"structure": "The lowest form found of the neutral, a singlet, from starts that the learned potential OrbMol-v2 proposed. It was relaxed in ωB97X-D3(BJ), in PySCF.", "cross_section": "The binary-encounter-Bethe (BEB) model of Kim and Rudd (Phys. Rev. A 50, 3954), a formula with no fitted constant, on the binding and kinetic energies of Hartree–Fock orbitals from PySCF 2.15.1. Those are in def2-TZVP. The level with the largest share (93%) of the orbital that ωB97X-D3(BJ)'s ion lacks is moved to ωB97M-V's vertical ionisation energy, as is any that lies above that, and the others keep Hartree–Fock's energies, which are often too deep. The rates depend strongly on those levels, so they're rougher than the peak. It's the total over all the ions that a collision gives, but leaves out excitation followed by autoionisation. Orbitals of like energies are listed together. Atoms beyond Ne have that basis uncontracted, and SBKJC core potentials, after Huo and Kim (Chem. Phys. Lett. 319, 576). Ionisation from those cores is left out.", "on_G₀W₀'s_levels": "The same sum, on ωB97X-D3(BJ)'s orbitals in that basis, with their binding energies from PySCF's G₀W₀ (density-fitted, by analytic continuation), and with no level moved. Each estimates a band of the photoelectron spectrum, without spin–orbit coupling, though beyond about 20 eV a real band often breaks up into satellites. Levels that DFT puts deeper than 40 eV only keep DFT's energies, and are marked so. A level's make-up is Löwdin's, in the free atoms' orbitals. Each spin has levels of its own, which only roughly stand for the ion's multiplets.", "dipole_and_polarisability": "ωB97M-V without its VV10 term, in PySCF, with all electrons in x2c-TZVPPall and diffuse functions. The polarisability is the electronic part alone, from the dipole in small static fields."}, "checks_against_measurements": ["On 1 measured peak cross section of a transition metal's compound, BEB on Hartree–Fock's levels is off by 0.30 Å² (2.0%), but that is too few to judge. BEB on G₀W₀'s levels is off by 9.7%.", "The rates, and the cross sections away from the peak, aren't checked.", "On 23 measured first photoelectron bands of transition metals' compounds (mostly closed shells), G₀W₀ is off by a mean of 0.25 eV (2.6%) and at most 0.7 eV, which passes the limit of 5% that was set beforehand. Their deeper levels aren't checked.", "On 16 measured polarisabilities (of hydrides, halides, three metallocenes and OsO4), ωB97M-V is off by a mean of 0.31 Å³ (3.6%), which passes the limit of 6% that was set beforehand, as do its trends. It had no case like this one, so this counts as unchecked."], "doubts": ["Some of these results are doubtful; see the notes after them."], "vertical_ionisation_energy_eV": {"ωB97M-V": 5.64, "PBE0-D3(BJ)": 5.82, "r²SCAN-D4": 6.09, "B2GP-PLYP-D3(BJ)": 5.7, "CCSD(T)": 5.77}, "Hartree–Fock_orbitals_[binding_eV,kinetic_eV,electrons]": [[4.8, 9.1, 1, "moved to the ionisation energy"], [9.6, 216.6, 2], [11.0, 222.4, 2], [11.2, 228.4, 2], [12.0, 231.1, 2], [12.2, 165.7, 1], [14.7, 42.7, 1], [15.4, 112.0, 1], [18.9, 36.8, 4], [32.8, 49.4, 2], [80.2, 124.5, 1], [81.9, 124.6, 2], [84.3, 125.3, 2], [86.5, 126.4, 1], [127.4, 65.8, 1], [130.4, 66.1, 1], [424.6, 601.9, 2]], "BEB_cross_section_Å²": {"8 eV": 1.22, "10 eV": 2.0, "12 eV": 2.65, "15 eV": 3.49, "20 eV": 4.59, "30 eV": 6.1, "50 eV": 7.2, "70 eV": 7.4, "100 eV": 7.23, "200 eV": 6.13, "500 eV": 4.02, "1000 eV": 2.59}, "its_peak": {"eV": 70, "Å²": 7.4}, "BEB_rate_coefficient_for_Maxwellian_electrons_m³_per_s": {"kT = 2 eV": {"value": 2.5e-15, "with_the_methods'_highest_and_lowest_ionisation_energies": [1.8e-15, 2.5e-15]}, "kT = 3 eV": {"value": 8.6e-15, "with_the_methods'_highest_and_lowest_ionisation_energies": [6.6e-15, 8.6e-15]}, "kT = 5 eV": {"value": 2.7e-14, "with_the_methods'_highest_and_lowest_ionisation_energies": [2.2e-14, 2.7e-14]}, "kT = 10 eV": {"value": 7.9e-14, "with_the_methods'_highest_and_lowest_ionisation_energies": [7.1e-14, 7.9e-14]}}, "on_G₀W₀'s_levels": {"G₀W₀_levels_[binding_eV,kinetic_eV,electrons,make-up]": [[5.5, 22.0, 1, "84% Ni 4s"], [6.4, 219.8, 2, "98% Ni 3d"], [7.2, 227.1, 2, "99% Ni 3d"], [7.3, 224.7, 2, "98% Ni 3d"], [7.8, 229.8, 2, "99% Ni 3d"], [8.2, 209.2, 1, "84% Ni 3d"], [13.4, 58.2, 1, "79% N 2p"], [13.5, 44.4, 1, "85% N 2p"], [18.0, 37.2, 4, "66% N 2p, 31% H 1s"], [29.1, 50.3, 2, "61% N 2s, 35% H 1s"], [70.4, 124.8, 5, "100% Ni 3p", "DFT's"], [72.6, 125.6, 1, "100% Ni 3p", "DFT's"], [111.6, 65.8, 2, "100% Ni 3s", "DFT's"], [393.4, 601.4, 2, "100% N 1s", "DFT's"]], "BEB_cross_section_Å²": {"8 eV": 1.09, "10 eV": 2.17, "12 eV": 3.06, "15 eV": 4.17, "20 eV": 5.67, "30 eV": 7.7, "50 eV": 9.35, "70 eV": 9.74, "100 eV": 9.65, "200 eV": 8.33, "500 eV": 5.51, "1000 eV": 3.56}, "its_peak": {"eV": 78, "Å²": 9.76}, "BEB_rate_coefficient_for_Maxwellian_electrons_m³_per_s": {"kT = 2 eV": 2.6e-15, "kT = 3 eV": 9.4e-15, "kT = 5 eV": 3.1e-14, "kT = 10 eV": 9.7e-14}, "agreement": "Its first level, at 5.47 eV, is 3% below ωB97M-V's vertical ionisation energy without its spin–orbit shift. Its peak is 32% above that on Hartree–Fock's levels, and its rate at kT = 3 eV is 9% above theirs."}, "in_ωB97M-V": {"dipole_moment_D": 4.43, "mean_polarisability_Å³": 14.4}, "atoms_in_ωB97X-D3(BJ)_Å": "Ni 0.000 0.000 0.000; N 0.367 0.760 -1.846; H -0.410 1.336 -2.156; H 1.205 1.334 -1.838; H 0.499 0.014 -2.522", "notes_on_the_results": {"doubts": ["The methods disagree on the spin of Ni(NH3): the triplet is lower in r²SCAN-D4, by up to 0.10 eV. The relaxed Ni(NH3) is taken as the singlet in every method.", "In ωB97M-V, Ni(NH3) is a mixture of spins (⟨S²⟩ is 0.83, against 0.00 for a pure singlet), and no energy is corrected for that."]}, "run_times": ["ωB97X-D3(BJ) relaxations of a neutral species, with its vibrations, and its single points in four functionals and with spin–orbit coupling, and its ions at that structure, its Hartree–Fock orbitals and its dipole in small fields, in PySCF (5 atoms): 449 s on 4 vCPUs (AMD EPYC).", "ωB97X-D3(BJ) single points of a neutral and its cation, with the neutral's Hartree–Fock orbitals and G0W0 levels, in PySCF (5 atoms): 58 s on 4 vCPUs (AMD EPYC)."]}